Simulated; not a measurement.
{"formula": "Rb2Ba3I8", "space_group": "C2/m", "property": "relaxed structure and formation energy", "method": {"name": "r²SCAN+rVV10", "program": "our DFT code", "known_error": "On compounds with a large volume per atom in our tests, it missed measured formation enthalpies by 0.06 eV per atom and volumes by 1.7% on average. Its competing phases and elements may have used any of our builds. Put on one zero, their energies agreed within 0.13 meV per atom in nine of ten, but about one magnetic run in fifty ended in another state."}, "notes": ["A learned potential took the relaxation's first steps, and DFT finished it. No distortion of lower symmetry was looked for, except any that an order of spins or orbitals brings, so the crystal may be unstable against one.", "The values with spin–orbit coupling rest on a further run, with no atom moved. All the others leave it out. In our tests on six compounds, our DFT code and VASP differed by 0.01 eV per atom on average in the coupling's effect on the formation energy.", "The hull is built from a list of measured and predicted phases of these elements, in the same method. Most of those were relaxed by a learned potential and then loosely by DFT, which in a few left the potential's cell as it was.", "A label such as Ba1 counts that element's sites, in the structure's order.", "The formation energy is relative to bcc Rb, bcc Ba and solid I₂.", "Our list of phases has no other structure of this formula, so none was compared.", "The gap of a halide in r²SCAN+rVV10 is typically 25 to 35% too narrow, by our tests.", "With spin–orbit coupling a gap in r²SCAN+rVV10 is usually too narrow, so it needn't be nearer the real one than the gap without."], "structure": {"cell": {"a": 17.814, "b": 10.119, "c": 8.564, "beta": 109.69}, "sites": [["Rb", "4i", 0.267, 0, 0.8428], ["Ba", "2a", 0, 0, 0], ["Ba", "4h", 0, 0.261, 0.5], ["I", "4i", 0.1108, 0, 0.418], ["I", "4i", 0.378, 0, 0.5556], ["I", "8j", 0.1176, 0.2312, 0.9072]], "relaxed_in": "r²SCAN+rVV10", "before_relaxation": {"source": "a calculated one from the Alexandria database", "space_group": "C2/m", "cell": {"a": 18.128, "b": 10.376, "c": 8.813, "beta": 109.72}, "sites": [["Rb", "4i", 0.2712, 0, 0.8487], ["Ba", "2a", 0, 0, 0], ["Ba", "4h", 0, 0.2586, 0.5], ["I", "4i", 0.1081, 0, 0.4142], ["I", "4i", 0.3847, 0, 0.5664], ["I", "8j", 0.1164, 0.2264, 0.9003]]}}, "values": {"formation_energy_eV_per_atom": -1.891, "energy_above_hull_meV_per_atom": 98, "cohesive_energy_eV_per_atom": 3.43, "band_gap_eV": 4.38, "gap_is_direct": false, "least_direct_gap_eV": 4.41, "density_g_per_cm3": 3.65, "volume_Å3_per_atom": 55.91, "magnetic_order": "none", "formation_energy_with_spin_orbit_eV_per_atom": -1.875, "band_gap_with_spin_orbit_eV": 4.16, "least_direct_gap_with_spin_orbit_eV": 4.22, "dimensions_of_bonding": 3, "is_polar": false, "nearest_neighbours_Å": {"Ba–I": 3.39, "Rb–I": 3.64}, "neighbours": {"Rb": "6 I (3 at 3.64, 2 at 3.72 and 1 at 3.76 Å) [RbI₆ trigonal prism]", "Ba1": "6 I (4 at 3.41 and 2 at 3.46 Å) [BaI₆ octahedron, angles 87 to 93°]", "Ba2": "6 I (2 at 3.39, 2 at 3.42 and 2 at 3.51 Å) [BaI₆ octahedron, angles 82 to 97°]", "I1": "3 Ba (1 at 3.46 and 2 at 3.51 Å) and 1 Rb at 3.76 Å", "I2": "2 Ba at 3.39 Å and 1 Rb at 3.64 Å", "I3": "2 Ba at 3.41 and 3.42 Å and 2 Rb at 3.64 and 3.72 Å"}, "lowest_mixture_of_other_formulas": [{"formula": "RbBa2I5", "space_group": "P2_1/c", "share_of_atoms": 0.923, "formation_energy_eV_per_atom": -2.012, "structure_is_from": "the Materials Project"}, {"formula": "RbI", "space_group": "Fm-3m", "share_of_atoms": 0.077, "formation_energy_eV_per_atom": -1.71, "structure_is_from": "the Materials Project"}], "energy_above_that_mixture_meV_per_atom": 98}, "notes_on_the_results": {"notes": ["Through its 6 I, each Ba shares edges with 4 Ba. That count leaves out Rb.", "No moments survive from a start with parallel spins.", "The band gap is indirect, from a point near k = (0.16, 0.34, −0.28) to the zone-boundary point k = (0, 0, 0.5). At their nearest, the two edges' k-points lie 0.29 Å⁻¹ apart. The least direct gap lies at a point near k = (0.17, 0, −0.5). Here k is in the reciprocal axes of the conventional cell."]}, "run_times": {"relaxation_and_ground_state": ["The learned potential PET-MAD, first guess at the structure, which DFT may not use (13 atoms): 18 s on 4 vCPUs (Intel Xeon).", "Our DFT code, r²SCAN+rVV10 single point (13 atoms, 16 k-points, spin-polarised): 12 s on 16 vCPUs (AMD EPYC).", "Our DFT code, r²SCAN+rVV10 single point (13 atoms, 8 k-points): 9 s on 4 vCPUs (Intel Xeon 6975P-C).", "Our DFT code, r²SCAN+rVV10 relaxation (13 atoms, 16 k-points, 6 steps): 58 s on 4 vCPUs (AMD EPYC 7R32).", "Our DFT code, r²SCAN+rVV10 relaxation (13 atoms, 60 k-points, 2 steps): 11 s on 16 vCPUs (AMD EPYC).", "Our DFT code, r²SCAN+rVV10 single point with band energies (13 atoms, 16 k-points, bands at 46 k-points): 3 s on one H100 GPU.", "Our DFT code, r²SCAN+rVV10 single point with band energies (13 atoms, 16 k-points, bands at 40 k-points): 17 s on 16 vCPUs (Intel Xeon).", "Our DFT code, r²SCAN+rVV10 single point with band energies (13 atoms, 16 k-points, bands at 37 k-points): 49 s on 4 vCPUs (Intel Xeon 6975P-C).", "Our DFT code, r²SCAN+rVV10+SOC single point with band energies, 2 runs (13 atoms, 8 k-points): 20 s (with a search for the band edges over many further k-points) and 28 s (bands at 13 k-points) on 16 vCPUs.", "Together these used 32 vCPU-minutes and 3 s of an H100."]}}